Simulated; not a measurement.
{"formula": "FeVTe4", "space_group": "C2/m", "property": "magnetic ground state among collinear orders", "method": {"name": "r²SCAN+rVV10", "program": "dft", "known_error": "On metals of V to Ni other than oxides and halides in our tests, it told rightly whether a magnet has a net moment or is an antiferromagnet in 82 of 96, made strong magnets' net moments 14% too large on average, and gave moments to 13 of 22 that have no magnetic order. Its competing phases and elements may have used any of our builds. Put on one zero, their energies agreed within 0.13 meV per atom in nine of ten, but about one magnetic run in fifty ended in another state."}, "notes": ["The moments are spins alone, and a site's is that within a sphere whose radius is about 0.4 of its atom's shortest bond.", "A label such as Te1 counts that element's sites, in the structure's order.", "The values with spin–orbit coupling rest on a further run, with no atom moved and the spins started along c. All the others leave it out.", "Plain r²SCAN's moments in the antiferromagnetic metals that we tested were about right where the measured ones are large, but 1 to 2 μB too high where those are about 2 μB or less. Plain r²SCAN also gives moments, small or large, to many metals that have no magnetic order."], "caution": "Some of these results are doubtful; see the notes after them.", "structure": {"cell": {"a": 13.175, "b": 3.635, "c": 6.601, "beta": 100.3}, "sites": [["Fe", "2a", 0, 0, 0], ["V", "2d", 0, 0.5, 0.5], ["Te", "4i", 0.1249, 0, 0.3676], ["Te", "4i", 0.3793, 0, 0.1188]], "relaxed_in": "r²SCAN+rVV10", "starting_structure": "a calculated one from the Alexandria database"}, "values": {"magnetic_order": "antiferromagnetic", "kind_of_order_is_decided_in_this_method": false, "net_moment_μB_per_formula_unit": 0.0, "site_moments_μB": {"Fe": [2.53, -2.53], "V": [1.74, -1.74], "Te1": [0.12, -0.12], "Te2": [0.07, -0.07]}, "with_spin_orbit": {"sizes_of_spin_moments_μB": {"Fe": 2.52, "V": 1.74}}, "without_it_on_the_same_k_points": {"sizes_of_spin_moments_μB": {"Fe": 2.53, "V": 1.73}}, "list_of_orders": [{"order": "parallel spins", "energy_meV_per_magnetic_atom": 0}, {"order": "the ground state's order (spins opposed in none of the Fe–Fe pairs at 3.63 Å, none of the V–V pairs at 3.63 Å, none of the Fe–V pairs at 3.76 Å and all of the Fe–Fe pairs at 6.88 Å)", "energy_meV_per_magnetic_atom": 0.3}, {"order": "spins opposed in none of the Fe–Fe pairs at 3.63 Å, none of the V–V pairs at 3.63 Å, half of the Fe–V pairs at 3.76 Å and none of the Fe–Fe pairs at 6.88 Å", "energy_meV_per_magnetic_atom": 45}, {"order": "spins opposed in all of the Fe–Fe pairs at 3.63 Å, none of the V–V pairs at 3.63 Å, half of the Fe–V pairs at 3.76 Å and half of the Fe–Fe pairs at 6.88 Å", "energy_meV_per_magnetic_atom": 53}, {"order": "Fe opposed to V (spins opposed in none of the Fe–Fe pairs at 3.63 Å, none of the V–V pairs at 3.63 Å, all of the Fe–V pairs at 3.76 Å and none of the Fe–Fe pairs at 6.88 Å)", "energy_meV_per_magnetic_atom": 73}]}, "ground_state": {"method": "r²SCAN+rVV10", "program": "dft", "energy_above_hull_meV_per_atom": 89}, "notes_on_the_results": {"notes": ["By their coarse meshes of k-points, the list's energies can be several meV off.", "The magnetic order is undecided, since the lowest states are too close to rank with confidence. One of them has a net moment of 3.9 μB per formula unit, and the values are for another. Spins are parallel out to 6.60 Å, and opposed in all of the Fe–V pairs at 6.82 Å and in all of the Fe–Fe pairs at 6.83 Å. The spins form alternating (100) layers, 6.5 Å apart.", "This is the lowest state found from 13 collinear starts. The list's distances and energies, per Fe or V atom, are from rougher runs with fewer k-points, on the structure relaxed from parallel spins. With the two compared states relaxed and with the full k-points, this state lies 2.1 meV per Fe or V atom below parallel spins. The list leaves out further states, from +46 up."]}}